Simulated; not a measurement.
{"formula": "Ba2EuNbO6", "space_group": "Fm-3m", "property": "Mössbauer parameters", "of": {"nucleus": "151Eu"}, "method": {"name": "r²SCAN", "program": "dft", "known_error": "In our tests its isomer shifts missed 26 measured ones by 1.3 mm/s on average, of a range of 14."}, "notes": ["The parameters are for atoms at rest. Velocities are for the γ ray of 21.54 keV. The coupling is eQVzz, for the ground level's tabulated quadrupole moment Q of +903 mb (Stone, IAEA, INDC(NDS)-0833, 2021).", "The isomer shift is against EuF₃, from the density at the nucleus by a straight line that is fitted to the measured shifts of 26 sites. It spreads the shifts of Eu(II) about half as widely again as they are measured. For Eu(III) it has held only in oxides and a fluoride. Beside Cl and Br, r²SCAN left that ion partly divalent, and its shift 4 mm/s too low. We haven't compared this nucleus's calculated couplings with measured ones.", "Spin–orbit coupling is left out, which can move the gradients at and beside Eu. In our tests it moved some heavy elements' by next to nothing, and Bi's in Bi₂Se₃ by over half.", "The gradients are those of the magnetic state, whose order, uneven filling of the orbitals or slight distortion can give a site a gradient or an asymmetry that the structure's symmetry forbids.", "The remaining notes are on the crystal's structure and ground state.", "A real form can lie above another if it is made at high pressure or temperature. DFT can also misrank two forms, as r²SCAN puts rutile above anatase, and hcp Co above bcc.", "r²SCAN puts Eu's filled 4f levels too high, which narrows the gap of a compound of divalent Eu or closes it, and its volume can be 5% too small. It also binds trivalent Eu too weakly, by about 0.6 eV for each Eu atom beyond its usual error, in our test against measurement.", "Beside the open 4f shell of trivalent Ce, Eu or Yb, the gap in r²SCAN usually opens at the 4f levels, and was 4 to 8 times too narrow in our tests on five oxides.", "r²SCAN can choose the wrong magnetic order, or give one to a crystal that really has none."], "caution": "The crystal's structure or ground state is in some doubt; see the notes after the results.", "values": {"sites": {"Eu": {"isomer_shift_mm_per_s": 3.1, "quadrupole_coupling_mm_per_s": null}}}, "structure": {"cell": {"a": 8.538}, "sites": [["Ba", "8c", 0.25, 0.25, 0.25], ["Eu", "4a", 0, 0, 0], ["Nb", "4b", 0.5, 0.5, 0.5], ["O", "24e", 0.2665, 0, 0]], "relaxed_in": "r²SCAN", "starting_structure": "a calculated one from the Materials Project"}, "ground_state": {"method": "r²SCAN", "program": "dft", "energy_above_hull_meV_per_atom": 7, "magnetic_order": "ferromagnetic", "kind_of_order_is_decided_in_this_method": false}, "notes_on_the_results": {"notes": ["At Eu the calculation gives a quadrupole coupling eQVzz of +1.68 mm/s, from Vzz = +1.34 along ⟨111⟩ and η = 0, with Vzz in 10²¹ V/m².", "No quadrupole coupling is given as a value, since the f shell isn't half full, and this calculation can't be relied on for which of its orbitals are filled.", "No hyperfine field is given, since in our tests at Eu and Gd its contact part was 3 to 8 times the whole measured field.", "The structure's symmetry would allow no gradient at Eu, but the calculated crystal lies slightly off that symmetry, by too little to be shown.", "The remaining notes are on the crystal's structure and ground state.", "The crystal lies 7 meV per atom above another structure of this formula, one from the Materials Project in space group I4/m.", "Its Eu has a moment of about 6 μB, which marks it as trivalent, or nearly so. The real trivalent ion has no moment in its ground state, since its orbital moment, which is left out here, cancels its spin. r²SCAN also puts its one empty majority-spin 4f level at or just above the Fermi level, which closes any real gap or makes it far too narrow.", "The magnetic order is undecided, since the lowest states are too close to rank with confidence.", "The gap depends on the order: in r²SCAN and on the same k-points, another state, with opposed spins and no net moment, has a gap that is 0.06 eV wider.", "A distortion to a lower symmetry strains the crystal by up to 0.5% and shifts atoms by up to 0.01 Å, which is averaged out in the structure that is given."]}, "run_times": {"this_property": ["r²SCAN single point with electric field gradients (10 atoms, 6×6×6 k-mesh, spin-polarised): 26 s on 4 vCPUs (AMD EPYC)."]}}